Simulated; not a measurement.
{"formula": "MgCr2O4", "space_group": "Cmcm", "property": "relaxed structure and ground state", "method": {"name": "PBE", "program": "dft", "in_general": "The crystal is relaxed with density functional theory in a plane-wave PAW code, using PBE, a GGA functional, with spin. DFT starts from a learned potential's guess (PET-MAD or PET-OMat) where that lies near the starting structure, and from the starting structure too where the guess goes far. A few collinear magnetic orders are tried wherever a moment survives, and the relaxation keeps the starting symmetry unless such an order lowers it. All this is at 0 K, for perfectly ordered crystals, without zero-point energy, spin–orbit coupling, a Hubbard U or long-range dispersion forces."}, "structure": {"cell": {"a": 2.832, "b": 9.605, "c": 9.771}, "sites": [["Mg", "4c", 0, 0.112, 0.25], ["Cr", "8f", 0, 0.3666, 0.0722], ["O", "4a", 0, 0, 0], ["O", "4c", 0, 0.4605, 0.25], ["O", "8f", 0, 0.2724, 0.6142]], "relaxed_in": "PBE", "starting_structure": "a calculated one from the Materials Project", "before_relaxation": {"space_group": "Cmcm", "cell": {"a": 2.926, "b": 9.672, "c": 9.829}, "sites": [["Mg", "4c", 0, 0.1092, 0.25], ["Cr", "8f", 0, 0.3668, 0.0717], ["O", "4a", 0, 0, 0], ["O", "4c", 0, 0.4633, 0.25], ["O", "8f", 0, 0.2703, 0.6136]]}}, "values": {"volume_Å3_per_atom": 9.49, "density_g_per_cm3": 4.81, "formation_energy_eV_per_atom": -2.121, "band_gap_eV": 1.5, "least_direct_gap_eV": 1.55, "magnetic_order": "antiferromagnetic", "net_spin_moment_μB_per_formula_unit": 0.0, "largest_atomic_spin_moment_μB": 2.27}, "notes_on_the_results": {"notes": ["Relaxed MgCr₂O₄: space group Cmcm, 14 atoms in the primitive cell, 9.49 Å³ per atom, 4.81 g/cm³", "Neighbours: Mg has 8 O (2 at 2.03, 4 at 2.24 and 2 at 2.67 Å). Cr has 6 O at 1.96 to 2.04 Å [CrO₆ octahedron, angles 83 to 97°]. O1 has 4 Cr at 2.04 Å and 2 Mg at 2.67 Å. O2 has 2 Cr at 1.96 Å and 2 Mg at 2.03 Å. O3 has 3 Cr (2 at 1.99 and 1 at 2.03 Å) and 2 Mg at 2.24 Å. The shortest Mg–Mg distance is 2.83 Å, Cr–Cr 2.83 Å and Mg–Cr 3.00 Å.", "Formation energy: −2.121 eV per atom, from hcp Mg (space group P6_3/mmc), antiferromagnetic bcc Cr (space group Im-3m) and O₂ molecules.", "Magnetism: antiferromagnetic, with no net moment. Spins are opposed in all of the Cr–Cr pairs at 2.83 Å and in none at 2.92 Å. The pairs that O bridges at over 140° are Cr–O–Cr at 4.07 Å (180°), all opposed. The moments within atomic spheres, whose radii are about 0.4 of each atom's shortest bond and so grow with it, are Cr ±2.27, O2 ±0.03 μB.", "This is the lowest state found from 14 collinear starts. On the structure relaxed from parallel spins, rougher runs with fewer k-points give the states these energies in meV per Cr, by the share of Cr–Cr pairs that are opposed: all at 2.90 Å, all at 2.92 Å, none at 3.46 Å and none at 4.12 Å, −95; all at 2.90 Å, all at 2.92 Å, all at 3.46 Å and none at 4.12 Å, −91; this order (all at 2.90 Å, none at 2.92 Å, none at 3.46 Å and all at 4.12 Å), −91; all at 2.90 Å, none at 2.92 Å, all at 3.46 Å and all at 4.12 Å, −88; parallel, 0. With each relaxed and with the full k-points, this state lies 116 meV per Cr below parallel spins. The order that is lowest in the list ends 0.1 meV per Cr above this one. The list leaves out further states, from −59 up.", "This order strains the crystal by up to 0.3% and shifts atoms by up to 0.02 Å, which is averaged out in the structure above.", "Band gap (PBE): 1.50 eV, indirect. The least direct gap is 1.55 eV. That is in the zone of the magnetic cell, which is twice as large as the crystal's primitive cell and folds its bands."]}, "run_times": {"this_calculation": ["PBE single point, 19 runs: from 5 s (14 atoms, 80 k-points, spin-polarised, light settings) to 16 s (28 atoms, 48 k-points, spin-polarised, light settings) on 4 vCPUs, summing to 3.0 min.", "PBE single point, 2 runs (28 atoms, 160 k-points, spin-polarised): 17 to 34 s each on 16 vCPUs.", "PBE relaxation, 3 runs (spin-polarised): from 7 s (28 atoms, 40 k-points, 6 steps) to 13 s (14 atoms, 180 k-points, 5 steps) on 16 vCPUs, summing to 27 s.", "PBE single point with band energies, 3 runs (28 atoms, 160 k-points, spin-polarised): from 13 s (bands at 30 k-points) to 25 s (bands at 109 k-points) on 16 vCPUs (AMD EPYC), summing to 54 s.", "Together these used 47 vCPU-minutes."]}}